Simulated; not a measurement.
{"formula": "B2TeO6", "space_group": "P2_1/c", "property": "electric field gradients and quadrupole couplings", "method": {"name": "r²SCAN", "program": "dft", "known_error": "In our tests on 74 crystals, 83 quadrupole couplings of various elements lay typically 10% from the measured ones, and within 25% four times in five, though small ones can be far off."}, "notes": ["The gradients are for atoms at rest. Vzz is the tensor's principal value of largest size. A coupling is the size of eQVzz/h, for the isotope's tabulated quadrupole moment Q (Stone, IAEA, INDC(NDS)-0833, 2021). A site's number counts its element's sites in the structure's order.", "Spin–orbit coupling is left out, which can move the gradients at and beside Te. In our tests it moved some heavy elements' by next to nothing, and Bi's in Bi₂Se₃ by over half.", "The remaining notes are on the crystal's structure and ground state.", "The gap in r²SCAN is typically 20 to 30% too narrow, by our tests."], "caution": "Some of these results are doubtful; see the notes after them.", "structure": {"cell": {"a": 5.195, "b": 8.737, "c": 11.064, "beta": 101.9}, "sites": [["B", "4e", 0.0004, 0.2213, 0.1151], ["B", "4e", 0.4483, 0.6238, 0.1364], ["Te", "4e", 0.4349, 0.7083, 0.8674], ["O", "4e", 0.0789, 0.6314, 0.8612], ["O", "4e", 0.2161, 0.6235, 0.4048], ["O", "4e", 0.2493, 0.1739, 0.1156], ["O", "4e", 0.3557, 0.7441, 0.1944], ["O", "4e", 0.4395, 0.0202, 0.6846], ["O", "4e", 0.4428, 0.1507, 0.4641]], "relaxed_in": "r²SCAN", "starting_structure": "a calculated one from the Alexandria database"}, "values": {"sites": {"B1": {"Vzz_1e21_V_per_m2": 2.41, "asymmetry": 0.08, "Vzz_axis": "at 89° to its shortest bond (to O)", "isotope": "11B", "quadrupole_coupling_size_MHz": 2.36, "highest_NQR_line_MHz": 1.18}, "B2": {"Vzz_1e21_V_per_m2": 2.62, "asymmetry": 0.07, "Vzz_axis": "at 84° to its shortest bond (to O)", "isotope": "11B", "quadrupole_coupling_size_MHz": 2.57, "highest_NQR_line_MHz": 1.29}, "Te": {"Vzz_1e21_V_per_m2": 7.12, "asymmetry": 0.9}, "O1": {"Vzz_1e21_V_per_m2": 9.54, "asymmetry": 0.46, "isotope": "17O", "quadrupole_coupling_size_MHz": 5.91, "highest_NQR_line_MHz": 1.71}, "O2": {"Vzz_1e21_V_per_m2": 10.8, "asymmetry": 0.46, "isotope": "17O", "quadrupole_coupling_size_MHz": 6.66, "highest_NQR_line_MHz": 1.92}, "O3": {"Vzz_1e21_V_per_m2": 12.6, "asymmetry": 0.26, "isotope": "17O", "quadrupole_coupling_size_MHz": 7.79, "highest_NQR_line_MHz": 2.31}, "O4": {"Vzz_1e21_V_per_m2": 12.8, "asymmetry": 0.64, "isotope": "17O", "quadrupole_coupling_size_MHz": 7.94, "highest_NQR_line_MHz": 2.23}, "O5": {"Vzz_1e21_V_per_m2": 12.8, "asymmetry": 0.14, "isotope": "17O", "quadrupole_coupling_size_MHz": 7.93, "highest_NQR_line_MHz": 2.37}, "O6": {"Vzz_1e21_V_per_m2": 13.3, "asymmetry": 0.76, "isotope": "17O", "quadrupole_coupling_size_MHz": 8.23, "highest_NQR_line_MHz": 2.26}}}, "ground_state": {"method": "r²SCAN", "program": "dft", "energy_above_hull_meV_per_atom": 114, "magnetic_order": "none"}, "notes_on_the_results": {"notes": ["By Löwdin's projections, B1's p orbital along the axis of Vzz holds 0.52 electrons, and the two across it 0.61 each on average; B2's p orbital along the axis of Vzz holds 0.48 electrons, and the two across it 0.61 each on average. These counts move charge from anions to cations, so they compare only between sites with like neighbours, and to about 0.03 electron. In our tests an imbalance of under 0.2 electron followed the gradient poorly.", "Where the asymmetry is near 1, Vzz's sign and axis say little."]}, "run_times": {"this_property": ["r²SCAN single point with electric field gradients (36 atoms, 84 k-points): 14 s on 16 vCPUs (AMD EPYC).", "r²SCAN single point (36 atoms, 84 k-points): 23 s on 16 vCPUs (AMD EPYC).", "Together these used 9.9 vCPU-minutes."]}}